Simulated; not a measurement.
{"formula": "Bi4Ru6O19", "space_group": "P1", "property": "relaxed structure and formation energy", "method": {"name": "r²SCAN", "program": "dft", "known_error": "On oxides and halides in our tests, it missed measured formation enthalpies by 0.07 eV per atom and volumes by 1% on average. Its competing phases and elements may have used one too. Put on one zero, their energies agreed within 0.13 meV per atom in nine of ten, but about one magnetic run in fifty ended in another state."}, "notes": ["The values with spin–orbit coupling rest on a further run, with no atom moved and the spins started along c. All the others leave it out. In our tests on four compounds of Pb, formation energies lay 0.12 eV per atom below measured enthalpies on average without the coupling, and 0.03 below with it.", "The hull is built from a list of measured and predicted phases of these elements, in the same method. Most of those were relaxed by a learned potential and then loosely by DFT, which in a few left the potential's cell as it was.", "In our tests the cohesive energies of 22 transition metals missed by 0.4 eV per atom on average, and a compound carries its elements' errors in proportion.", "Without spin–orbit coupling, which lowers free atoms of Tl, Pb, Bi and Po, the cohesive energy is too high.", "A label such as Bi1 counts that element's sites, in the structure's order.", "The formation energy is relative to rhombohedral Bi, hcp Ru and O₂ molecules.", "Our list of phases has no other structure of this formula, so none was compared.", "Its gap is called direct or indirect in the zone of the magnetic cell, which is twice as large as the crystal's primitive cell and folds its bands.", "The magnetic orders were compared without spin–orbit coupling, which is strong on Ru, and can change which is lowest.", "r²SCAN can choose the wrong magnetic order, or give one to a crystal that really has none."], "caution": "Some of these results are doubtful; see the notes after them.", "structure": {"cell": {"a": 7.716, "b": 7.771, "c": 7.792, "alpha": 109.41, "beta": 109.27, "gamma": 109.14}, "sites": [["Bi", "1a", 0, 0, 0], ["Bi", "1a", 0.0005, 0.2897, 0.6867], ["Bi", "1a", 0.2981, 0.5948, 0.2796], ["Bi", "1a", 0.6106, 0.3103, 0.0102], ["Ru", "1a", 0.1181, 0.9284, 0.4788], ["Ru", "1a", 0.3461, 0.7977, 0.8414], ["Ru", "1a", 0.4798, 0.4294, 0.6225], ["Ru", "1a", 0.4884, 0.1555, 0.3514], ["Ru", "1a", 0.6239, 0.7993, 0.1186], ["Ru", "1a", 0.8455, 0.6615, 0.4906], ["O", "1a", 0.0349, 0.2995, 0.9879], ["O", "1a", 0.0466, 0.6735, 0.726], ["O", "1a", 0.2573, 0.9186, 0.3099], ["O", "1a", 0.2824, 0.236, 0.6694], ["O", "1a", 0.3026, 0.2896, 0.309], ["O", "1a", 0.3101, 0.561, 0.6169], ["O", "1a", 0.311, 0.6295, 0.9872], ["O", "1a", 0.3486, 0.9335, 0.683], ["O", "1a", 0.3551, 0.0467, 0.0436], ["O", "1a", 0.5961, 0.6017, 0.2374], ["O", "1a", 0.6351, 0.0012, 0.3592], ["O", "1a", 0.645, 0.5848, 0.9229], ["O", "1a", 0.6553, 0.2936, 0.655], ["O", "1a", 0.6623, 0.9734, 0.9835], ["O", "1a", 0.6797, 0.6584, 0.6198], ["O", "1a", 0.7138, 0.3573, 0.3437], ["O", "1a", 0.9274, 0.9627, 0.2717], ["O", "1a", 0.9758, 0.618, 0.3089], ["O", "1a", 0.9781, 0.9736, 0.6535]], "relaxed_in": "r²SCAN", "before_relaxation": {"source": "a calculated one from the Alexandria database", "space_group": "I23", "cell": {"a": 9.06}, "sites": [["Bi", "8c", 0.1538, 0.1538, 0.1538], ["Ru", "12e", 0.1398, 0.5, 0], ["O", "2a", 0, 0, 0], ["O", "12d", 0.3223, 0, 0], ["O", "24f", 0.0012, 0.2837, 0.658]]}}, "values": {"formation_energy_eV_per_atom": -1.142, "energy_above_hull_meV_per_atom": 77, "cohesive_energy_eV_per_atom": 4.62, "band_gap_eV": 0.2, "gap_is_direct": false, "least_direct_gap_eV": 0.23, "density_g_per_cm3": 8.0, "volume_Å3_per_atom": 12.49, "magnetic_order": "antiferromagnetic", "kind_of_order_is_decided_in_this_method": true, "net_moment_μB_per_formula_unit": 0.0, "formation_energy_with_spin_orbit_eV_per_atom": -1.077, "band_gap_with_spin_orbit_eV": 0.15, "dimensions_of_bonding": 3, "is_polar": true, "nearest_neighbours_Å": {"Ru–O": 1.87, "Bi–O": 2.23}, "neighbours": {"Bi1 and Bi3": "9 O at 2.23 to 3.06 Å [1 more O at 3.16 to 3.18 Å]", "Bi2": "8 O at 2.25 to 2.96 Å [2 more O at 3.10 to 3.18 Å]", "Bi4": "9 O at 2.31 to 2.87 Å [1 more O at 3.36 Å]", "Ru1, Ru2, Ru3, Ru4, Ru5 and Ru6": "6 O at 1.87 to 2.04 Å and 1 Ru at 2.48 to 2.49 Å [RuO₆ octahedron, angles 77 to 104°]", "O1": "3 Bi (1 at 2.23, 1 at 2.25 and 1 at 2.29 Å)", "O2, O6 and O15": "2 Ru at 1.87 to 1.95 Å (128 to 131° apart) and 2 Bi at 2.70 to 2.99 Å", "O3 and O4": "2 Ru at 1.94 to 1.99 Å (122 to 126° apart) and 2 Bi (1 at 2.38 to 2.58 and 1 at 2.72 to 2.97 Å)", "O5, O7, O14, O18 and O19": "2 Ru at 1.98 to 2.04 Å (76 to 77° apart) and 2 Bi at 2.32 to 2.73 Å", "O8, O11, O12 and O17": "2 Ru at 1.87 to 1.96 Å (126 to 130° apart) and 1 Bi at 2.41 to 2.63 Å", "O9 and O10": "2 Ru at 1.99 to 2.03 Å (121 to 124° apart) and 2 Bi at 2.41 to 2.53 Å", "O13": "2 Ru at 1.95 and 1.97 Å (79° apart) and 2 Bi at 2.60 and 2.87 Å", "O16": "2 Ru at 1.95 and 1.96 Å (128° apart) and 1 Bi at 2.31 Å"}, "shortest_distances_of_other_pairs_Å": {"Bi–Ru": 3.2, "Bi–Bi": 3.79}, "lowest_mixture_of_other_formulas": [{"formula": "Bi3Ru3O11", "space_group": "Pn-3", "share_of_atoms": 0.586, "formation_energy_eV_per_atom": -1.236, "structure_is_from": "the Materials Project"}, {"formula": "RuO2", "space_group": "P4_2/mnm", "share_of_atoms": 0.207, "formation_energy_eV_per_atom": -1.193, "structure_is_from": "the Materials Project"}, {"formula": "BiRuO4", "space_group": "P2_1/c", "share_of_atoms": 0.207, "formation_energy_eV_per_atom": -1.193, "structure_is_from": "Alexandria"}], "energy_above_that_mixture_meV_per_atom": 77}, "notes_on_the_results": {"notes": ["DFT reaches this structure both by itself and after a learned potential has taken the relaxation's first steps. No distortion of lower symmetry was looked for, except any that an order of spins or orbitals brings, so the crystal may be unstable against one.", "The crystal's relaxation began in space group I23 with 29 atoms in the primitive cell, and didn't keep that symmetry.", "Through its 8 to 9 O, each Bi shares faces with 1 to 3 Ru, edges with 0 to 2 Bi and 3 Ru, and corners with 5 to 6 Bi and 3 to 5 Ru. Through its 6 O, each Ru shares faces with 0 to 2 Bi, edges with 1 to 4 Bi and 1 Ru, and corners with 2 to 3 Bi and 4 Ru (Ru–O–Ru 121 to 131°).", "Against the structure on which the magnetic orders were first compared, the lowest one's relaxation strains the crystal by up to 1.4% and shifts atoms by up to 0.60 Å.", "Spin–orbit coupling changes the gap by at most a third, and on average narrows the direct gaps by under a third of the least one, so the bands are taken not to be inverted by it. Its band edges weren't searched for again with spin–orbit coupling, so its gap with that may be too wide.", "Without a U, the gap in r²SCAN of a compound with moments on an open d shell can be several times too narrow."]}, "run_times": {"relaxation_and_ground_state": ["The learned potential PET-MAD, first guess at the structure, which DFT may not use (29 atoms): 15 s on 4 vCPUs (AMD EPYC).", "r²SCAN single point, 3 runs (29 atoms): from 18 s to 28 s (both of those: 3×3×3 k-mesh, spin-polarised) on 4 vCPUs (AMD EPYC), summing to 66 s.", "r²SCAN single point, 22 runs (spin-polarised): from 16 s (29 atoms, 5×5×5 k-mesh, light settings) to 7.5 min (58 atoms, 140 k-points) on 16 vCPUs (AMD EPYC), summing to 43 min.", "r²SCAN relaxation, 10 runs: from 17 s (29 atoms, 5×5×5 k-mesh, 7 steps) to 15 min (58 atoms, 63 k-points, spin-polarised, 13 steps) on 16 vCPUs (AMD EPYC), summing to 38 min.", "r²SCAN single point (29 atoms, 5×5×5 k-mesh, spin-polarised, light settings): 42 s on 16 vCPUs (AMD EPYC).", "r²SCAN single point (58 atoms, 64 k-points, spin-polarised, light settings): 30 min on 32 vCPUs (Intel Xeon).", "r²SCAN single point, with its SCF unconverged (58 atoms, 64 k-points, spin-polarised, light settings): 24 min on 16 vCPUs (AMD EPYC).", "r²SCAN single point with band energies, 4 runs (58 atoms, spin-polarised): from 99 s (18 k-points, bands at 16 k-points) to 11 min (128 k-points, bands at 134 k-points) on 16 vCPUs (AMD EPYC), summing to 28 min.", "r²SCAN+SOC single point with band energies (58 atoms, 18 k-points, bands at 16 k-points): 40 min on 16 vCPUs (AMD EPYC).", "Together these used 62 vCPU-hours."]}}